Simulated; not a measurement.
{"step": "Mo((CH3)3CNH)((CH3)3CN)N* → Mo((CH3)3CN)N* + (CH3)3CNH*", "face": "β-Mo₂N(001)", "about": "Part of a network of reactions for the thermal atomic layer deposition of Mo2N on itself. The slab was cut from the crystal at rev-vdW-DF2's lattice (a = 4.244, c = 7.987 Å), and is 10.3 Å thick, with its lowest 67% of atoms held and Mo and N outermost. In rev-vdW-DF2 it had the lowest surface energy of 12 endings with the film's own formula, of 8 low-index faces that aren't polar, each in its smallest cell. In rev-vdW-DF2's tests of this slab with Cl, CO and an adatom, a finer k-mesh than the energies' moved an energy of adsorption by up to 0.03 eV (1.3%), a wider cell (where the site was the same) by 0.01 eV (0.4%), and more held layers by 0.01 eV (0.6%), where the percentages are of those energies' mean size. In rev-vdW-DF2 3.5% of the bulk crystal's phonon modes are imaginary, down to 125i cm⁻¹, so it may distort, though this slab didn't. By that functional's static energies this ending would take up more N wherever the film is stable, so a lone fragment here binds to a face that would probably be partly covered. Vibrations are taken on a rigid slab, so by the reduced mass the stretch of a bond to one of its N, other than H's, can be a quarter or more too low. The film is taken to be this form of the crystal, though it may grow in another, or be amorphous.", "method": "Plane-wave PAW DFT in our DFT code. rev-vdW-DF2 made the structures and vibrations, from starts that learned potentials proposed, and r²SCAN+rVV10, optB88-vdW and RPBE are single points on those structures. optB88-vdW is close kin to rev-vdW-DF2, so their agreement shows little, and RPBE has no dispersion, so it binds large fragments too weakly. A star marks what is adsorbed. Each fragment is alone in its cell on a clean face, where a film that grows is crowded and rough. Energies are electronic, with no zero-point energy unless they say so. The slab is Mo108N54, with its lowest 108 atoms held, in a cell of 1.62 nm² by 30 Å, with a dipole correction. Its k-mesh is 2×2 shifted for structures and 2×2 shifted for energies, which are extrapolated from a Gaussian smearing of 0.2 eV. Each energy had a search for lower electronic states. rev-vdW-DF2's also tested for a magnet, and the other methods have spin only where it found one. Wavenumbers are with the slab held still, so by the reduced mass the stretch of a bond to one of its atoms is too low, by up to about half where that atom is much the lighter. Reactants and products are each at their lowest found, and apart, from runs that aren't among those timed here. Atoms count as bonded within 1.22 times the sum of their covalent radii plus 0.1 Å, and hollows of different stacking aren't told apart.", "search": "The learned potential PET-MAD began 18 scans and 40 guesses with the bonds half made, and refined the lowest, which it also tried at 24 other places. Another learned potential climbed from 32 copies of the lowest tops. DFT tried 4 of the lowest paths, and a lower one may exist. Moves between sites and conformers are taken to be faster than the step. One calculator jumped between all these structures, which is the likely cause of any warning on its trajectory's energy.", "known_errors": ["Against 15 barriers of small molecules on Ru, Rh, Ir and NiAl, derived from measurements (three are those of functionals that match molecular beams, one of them RPBE), the mean absolute error was 0.41 eV (46% of the mean size) in rev-vdW-DF2, 0.50 (55%) in r²SCAN+rVV10, 0.35 (39%) in optB88-vdW and 0.16 (18%) in RPBE. On average rev-vdW-DF2 put the 7 from the gas 0.56 eV (77%) too low, the 5 splittings on the surface 0.29 eV (31%) too low and the 3 recombinations 0.28 eV (22%) too high. In rev-vdW-DF2, 29 differences between them of over 0.2 eV (0.87 on average) were 58% off, and 86% had the right sign. So rev-vdW-DF2 missed our pass mark (0.2 eV and 25%, with differences under 50% off and 85% right in sign). RPBE met it. Trends between faces are barely tested. No measured case had a halogen, a precursor or a large ligand, or was on Mo or a silicide.", "In all 26 whole reactions that were checked against tabulated enthalpies (of metal halides, carbonyls and RuO₄), all four methods put the way from the gaseous precursor to the film too far uphill, by a mean 1.6 to 1.9 eV a molecule (47% to 57% of the mean size). Their spread doesn't show this error, and how it's shared among the steps is unknown.", "A random 162 steps were searched again on PET-MAD alone, about three times as hard and from another seed. In rev-vdW-DF2 its top was over 0.1 eV lower (about 14% of a typical barrier) in 24, and that much higher in 11. Only 10 of the lower ones were converged saddles that lead to the products, and those were at most 0.5 eV lower.", "As a test of the program alone, VASP made r²SCAN+rVV10 single points on the same structures for 1099 steps of smaller fragments without spin. Its barriers differed from our DFT code's by a mean 0.004 eV (0.6% of their mean size), and by at most 0.03."], "outcome": "The top is a saddle that was converged on DFT's forces, with a negative curvature along its mode. DFT relaxations from its two sides gave the structures before and after it. Those could stop at 0.05 eV/Å, so either may be a shelf and no true minimum.", "top_above_the_reactants_eV": {"rev-vdW-DF2": 1.02, "r²SCAN+rVV10": 1.06, "optB88-vdW": 1.02, "RPBE": 1.15, "range": "0.13 eV, 12% of their mean size (0.04 eV without RPBE)"}, "reaction_energy_eV": {"rev-vdW-DF2": 0.56, "r²SCAN+rVV10": 0.57, "optB88-vdW": 0.63, "RPBE": 0.75, "range": "0.19 eV, 30% of their mean size (0.07 eV without RPBE)", "signs": "agree"}, "rates": {"about": "By transition-state theory, at kT/h over the highest in free energy of the top and the two sides, with no tunnelling, diffusion or count of equivalent paths. Where two fragments meet, a constant is per site, and is to be multiplied by both coverages. The adsorbate's atoms vibrate harmonically on a rigid slab, with imaginary modes and those under 50 cm⁻¹ raised to that, which understates the entropy of what is loosely bound.", "°C": [200, 300, 400], "forward": {"rev-vdW-DF2_zero_point_change_to_the_top_eV": -0.03, "rev-vdW-DF2_prefactor_over_the_top_at_300_°C_per_s": "4.1e+12", "log10_rate_constant_per_s": {"rev-vdW-DF2": [2.1, 3.9, 5.3], "r²SCAN+rVV10": [1.6, 3.6, 5.0], "optB88-vdW": [2.1, 3.9, 5.3], "RPBE": [0.6, 2.7, 4.2], "range": [1.5, 1.2, 1.1], "range_without_RPBE": [0.5, 0.3, 0.3]}}, "backward": {"rev-vdW-DF2_zero_point_change_to_the_top_eV": -0.01, "rev-vdW-DF2_prefactor_over_the_top_at_300_°C_per_s": "7.6e+12", "log10_rate_constant_per_s": {"rev-vdW-DF2": [8.2, 9.0, 9.6], "r²SCAN+rVV10": [7.8, 8.7, 9.4], "optB88-vdW": [8.8, 9.6, 10.1], "RPBE": [8.8, 9.5, 10.0], "range": [1.0, 0.9, 0.7], "range_without_RPBE": [1.0, 0.9, 0.7]}}}, "in_rev-vdW-DF2": {"apart": {"Mo((CH3)3CNH)((CH3)3CN)N*": "Mo to 4 Mo; N to 1 Mo (×3)", "Mo((CH3)3CN)N*": "Mo to 4 Mo; N to 1 Mo (×2)", "(CH3)3CNH*": "H to 1 Mo; N to 2 Mo"}, "along_the_path": {"before": {"eV_against_the_top_on_the_structures_mesh": -0.8, "parting_Mo1–N15_Å": 2.19, "bonded": "Mo to 4 Mo; N to 1 Mo (×3)"}, "top": {"eV_against_the_top_on_the_structures_mesh": 0.0, "parting_Mo1–N15_Å": 3.05, "bonded": "Mo to 4 Mo; N to 2 Mo; N to 1 Mo (×2)"}, "after": {"eV_against_the_top_on_the_structures_mesh": -0.03, "parting_Mo1–N15_Å": 3.39, "bonded": "Mo to 4 Mo; N to 2 Mo; N to 1 Mo (×2)"}}, "at_the_top": {"bonds_to_the_slab_Å": {"Mo1–Mo(s)": [2.7, 2.74, 2.86, 3.08], "N15–Mo(s)": [2.15, 2.59], "N30–Mo(s)": [2.0], "N31–Mo(s)": [2.0]}, "own_bonds_Å": {"C2–C6": 1.54, "C6–C7": 1.53, "C6–C11": 1.54, "C6–N15": 1.48, "C17–C21": 1.54, "C21–C22": 1.54, "C21–C26": 1.54, "Mo1–N30": 1.94, "C21–N30": 1.47, "Mo1–N31": 1.78}, "bader_charge_e": -1.27, "bader_charges_e": {"Mo1": 1.06, "C2": 0.01, "C6": 0.36, "C7": -0.02, "C11": 0.01, "N15": -1.12, "C17": 0.01, "C21": 0.37, "C22": 0.01, "C26": 0.01, "N30": -1.12, "N31": -1.02}, "work_function_eV": {"clean": 4.16, "with_it": 3.48}, "d_band_centre_of_the_bonded_atoms_when_clean_eV": -0.3, "largest_move_of_a_slab_atom_Å": 0.28, "wavenumbers_cm-1": "95i 53 60 70 77 84 103 113 135 186 194 195 221 226 243 249 265 286 299 308 328 330 357 359 374 389 438 457 473 481 506 536 648 688 753 767 784 874 877 890 893 922 923 928 970 979 985 1008 1009 1147 1154 1165 1184 1193 1195 1288 1291 1322 1332 1337 1349 1359 1404 1406 1410 1412 1420 1423 1426 1435 1441 1443 1450 1469 2759 2774 2839 2862 2905 2921 2958 2961 2963 2970 2975 2990 2997 2999 3006 3008 3013 3016 3294", "structure_Å": "Mo1 0.00 0.00 1.75; C2 0.22 2.59 3.95; H3 0.80 1.69 3.65; H4 -0.81 2.28 4.18; H5 0.68 2.98 4.87; C6 0.24 3.62 2.81; C7 1.70 3.99 2.52; H8 2.18 4.45 3.40; H9 1.72 4.79 1.73; H10 2.29 3.11 2.22; C11 -0.54 4.87 3.23; H12 -1.60 4.62 3.42; H13 -0.52 5.63 2.43; H14 -0.12 5.32 4.15; N15 -0.40 3.02 1.61; H16 -1.28 2.58 1.92; C17 -0.08 -1.99 4.30; H18 -0.25 -2.65 5.17; H19 0.85 -1.43 4.49; H20 -0.92 -1.29 4.24; C21 0.04 -2.81 3.00; C22 1.21 -3.80 3.13; H23 1.29 -4.39 2.19; H24 2.16 -3.28 3.29; H25 1.04 -4.51 3.96; C26 -1.28 -3.56 2.76; H27 -1.55 -4.18 3.63; H28 -1.15 -4.25 1.90; H29 -2.09 -2.85 2.56; N30 0.34 -1.90 1.89; N31 -1.77 0.08 1.77; Mo(s) -1.84 0.02 -0.23; Mo(s) 2.32 0.03 -0.27; Mo(s) 0.33 2.08 -0.18; Mo(s) 0.29 -2.00 -0.11; Mo(s) -1.71 4.19 -0.29"}}, "notes": ["Whatever has over nine atoms other than H is in a wider cell than the rest. Each energy is taken against its own cell's clean slab."], "doubts": ["Some of these results are doubtful; see the notes after them."], "notes_on_the_results": {"doubts": ["Mo((CH3)3CN)N* had the program's warning on its electronic state: density in vacuum."]}, "run_times": ["a search for a fragment's poses with the learned potential PET-MAD (193 atoms): 1,756 s on 16 vCPUs (AMD EPYC).", "a search for a step's saddles with the learned potential PET-MAD (193 atoms): 2,178 s on 16 vCPUs (AMD EPYC).", "rev-vdW-DF2 search for a saddle and its ends in our DFT code, with the learned potential PET-MAD choosing the steps, 2 runs (193 atoms): 2,335 to 14,151 s each on 16 vCPUs (AMD EPYC).", "rev-vdW-DF2 relaxation of a slab in our DFT code (162 atoms): 446 s on 16 vCPUs (Intel Xeon).", "rev-vdW-DF2 single point on a slab in our DFT code, with a search for lower electronic states, 3 runs (162 to 193 atoms): 199 to 1,220 s each on 16 vCPUs (AMD EPYC, Intel Xeon).", "r²SCAN+rVV10 single point on a slab in our DFT code, with a search for lower electronic states, 2 runs (162 to 193 atoms): 519 to 1,398 s each on 16 vCPUs (Intel Xeon).", "optB88-vdW single point on a slab in our DFT code, with a search for lower electronic states, 2 runs (162 to 193 atoms): 121 to 147 s each on 16 vCPUs (AMD EPYC).", "RPBE single point on a slab in our DFT code, with a search for lower electronic states, 2 runs (162 to 193 atoms): 101 to 111 s each on 16 vCPUs (Intel Xeon).", "searches for saddles and their ends with a learned potential, and not DFT (193 atoms): 33 s on one shared H100.", "rev-vdW-DF2 force constants of an adsorbate by finite differences in our DFT code, 6 runs (193 atoms): 1,448 to 8,968 s each on 16 vCPUs (AMD EPYC, Intel Xeon)."]}